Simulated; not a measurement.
{"formula": "Ba4NiSbO8", "space_group": "Cmmm", "property": "refractive index and optical absorption", "method": {"name": "r²SCAN+U by independent particles, moved to HSE06's gap, without excitons, local fields, phonons or spin–orbit coupling", "program": "dft", "known_error": "We have no test on magnets, and in our tests on 54 other crystals with direct gaps over 1.2 eV, it missed the refractive index measured below the gap by 3% on average."}, "notes": ["The onsets share the error of HSE06's gap. In our tests on 44 magnetic insulators of 3d metals, HSE06 missed the measured gap, mostly an edge of absorption, by 0.7 eV on average, and was usually too wide.", "The remaining notes are on the crystal's structure and ground state.", "In our tests on oxides, the gap in r²SCAN with a U missed measured ones by 0.5 eV on average, and was about as often too wide as too narrow.", "r²SCAN+U can choose the wrong magnetic order, or give one to a crystal that really has none."], "caution": "Some of these results are doubtful; see the notes after them.", "values": {"refractive_index_at_long_wavelengths": 2.12, "electronic_permittivity": 4.49, "refractive_index_at_589_nm": 2.43, "refractive_index_at_589_nm_by_polarisation": {"along a": 2.21, "along b": 2.81, "along c": 2.23}, "birefringence_at_long_wavelengths": 0.236, "birefringence_at_589_nm": 0.598, "abbe_number": null, "onset_of_direct_absorption_at_1_per_μm_eV": 2.16, "onset_above_band_gap_eV": 0.12, "onset_of_direct_absorption_at_10_per_μm_eV": 2.32, "direct_absorption_at_589_nm_per_μm": 0.16, "efficiency_of_an_ideal_solar_cell_0.5_μm_thick_by_direct_absorption_percent": 18.4}, "structure": {"cell": {"a": 5.776, "b": 13.111, "c": 5.766}, "sites": [["Ba", "4i", 0, 0.3547, 0], ["Ba", "4j", 0, 0.1424, 0.5], ["Ni", "2a", 0, 0, 0], ["Sb", "2c", 0.5, 0, 0.5], ["O", "4i", 0, 0.1487, 0], ["O", "4j", 0, 0.3473, 0.5], ["O", "8o", 0.2557, 0, 0.2549]], "relaxed_in": "r²SCAN+U (U = 2.4 eV on Ni)", "starting_structure": "a calculated one, made by putting other elements into a structure from the Materials Project or the Crystallography Open Database and relaxing it with the learned potential PET-OMat"}, "ground_state": {"method": "r²SCAN+U", "program": "dft", "energy_above_hull_meV_per_atom": 0, "magnetic_order": "antiferromagnetic"}, "notes_on_the_results": {"notes": ["Every transition is moved up by 1.24 eV, which makes the least direct gap 2.08 eV, as in HSE06. The band gap in HSE06 is 2.04 eV, and without phonons nothing is absorbed between the two.", "The transition across r²SCAN+U's least direct gap is forbidden or nearly so: its Kane energy 2|p|²/m is under 0.01 eV. The first transition at that point whose mean Kane energy is 1 eV or more lies 2.32 eV higher.", "Some polarisation reaches 1 per μm at 2.13 eV, and at 2.26 eV all of them do, a spread of 0.14 eV. By axis, it is first reached at 2.26 eV along a, 2.13 eV along b and 2.22 eV along c.", "Up to 9 eV, the mean ε₂, smoothed, has 6 peaks, of which the lowest in energy and the most prominent are 2.2 at 2.6 eV, 2.1 at 3.2 eV, 2.0 at 3.7 eV and 1.2 at 4.7 eV.", "Light of 589 nm lies above the direct gap, so the index there is the real part of a complex one, which we haven't tested and which can change fast with the wavelength. The mean index rises by 0.0653 from 656 to 486 nm, for an Abbe number of 22.0, which doesn't count, since the crystal absorbs at or near those wavelengths.", "Sunlight (AM1.5G) offers 13.7 mA/cm² above the band gap of 2.04 eV, of which a film 500 nm thick on a mirror, with no reflection at its front, absorbs 11.5. With only the radiative loss of a perfect absorber with that gap, a film's efficiency would be 18.4%. That is as uncertain as the absorption near the edge.", "The shift exceeds the gap that it corrects, so the strength of the absorption near the edge is uncertain. Where that absorption is strong, the index is uncertain too, even at long wavelengths. In a magnet one shift for all transitions is crude, and those within an ion's own shell, which colour many such crystals, are missing. If p, d or f levels of Sb form a band edge, spin–orbit coupling mixes them, which can brighten a weak or forbidden transition, though not one that parity forbids, and can shrink the spread between polarisations.", "The order of its spins splits polarisations that the given structure makes alike, so the spread of the onsets is unsure, and the birefringence may owe something to that order."]}, "run_times": {"this_property": ["HSE06 single point with band energies (28 atoms, 18 k-points, bands at 7 k-points, spin-polarised): 1.8 min on 16 vCPUs (AMD EPYC).", "r²SCAN+U single point with independent-particle optics, 2 runs (28 atoms, 128 k-points, spin-polarised): 58 s (1 k-point for the optics, 87 empty bands) and 1.9 h (140 empty bands) on 16 vCPUs (AMD EPYC).", "Together these used 32 vCPU-hours."]}}